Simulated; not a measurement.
{"formula": "CsNi(SeO4)2", "space_group": "R-3", "property": "effective masses", "method": {"name": "r²SCAN+U without spin–orbit coupling or phonons, as the bare bands' conductivity masses, averaged over each edge's carriers at 300 K", "program": "The DFT code and BoltzTraP2 26.3.1"}, "notes": ["A carrier's mass is the harmonic mean over directions.", "The distance to the next band is the least at one k-point, among the states within 0.1 eV of the edge.", "The masses are averaged over magnetic domains.", "The moments are held in their order, which a real crystal may have lost at 300 K. Another order, even of nearly the same energy, can halve or double a heavy mass.", "Values are capped at 50 mₑ. A heavier mass is only rough, and the interpolation's noise can make it far too light.", "These masses can depend strongly on the U, and with the same U two codes differed by a quarter in one of our tests. Real carriers in such a crystal may hop as small polarons, which are left out.", "The remaining notes are on the crystal's structure and ground state.", "In our tests on oxides, the gap in r²SCAN with a U missed measured ones by 0.5 eV on average, and was about as often too wide as too narrow.", "r²SCAN+U can choose the wrong magnetic order, or give one to a crystal that really has none."], "caution": "Some of these results are doubtful; see the notes after them.", "values": {"electron_mass_mₑ": 8.5, "electron_masses_by_direction_mₑ": {"in the ab plane": 5.8, "along c": "over 50"}, "electron_density_of_states_mass_mₑ": 9.5, "effective_density_of_conduction_states_at_300_K_per_cm3": 7.4e+20, "distance_to_the_next_conduction_band_of_its_spin_eV": 1.96, "hole_mass_mₑ": 14, "hole_masses_by_direction_mₑ": {"in the ab plane": 11, "along c": 34}, "hole_density_of_states_mass_mₑ": 13, "effective_density_of_valence_states_at_300_K_per_cm3": 1.1e+21, "distance_to_the_next_valence_band_of_its_spin_eV": 0.15}, "structure": {"cell": {"a": 4.912, "c": 27.463}, "sites": [["Cs", "3a", 0, 0, 0], ["Ni", "3b", 0, 0, 0.5], ["Se", "6c", 0, 0, 0.2272], ["O", "6c", 0, 0, 0.2862], ["O", "18f", 0.0013, 0.3577, 0.1243]], "relaxed_in": "r²SCAN+U (U = 2.4 eV on Ni)", "starting_structure": "a calculated one from the Alexandria database"}, "ground_state": {"method": "r²SCAN+U", "program": "dft", "energy_above_hull_meV_per_atom": 57, "magnetic_order": "antiferromagnetic", "kind_of_order_is_decided_in_this_method": false}, "notes_on_the_results": {"notes": ["Electrons: 5.76 mₑ in the ab plane and 160 along c, with a harmonic mean of 8.49. Their density-of-states mass, with all bands and valleys, is 9.54 mₑ. At the edge's own wavevector, the next band of its spin lies 1.99 eV higher. Among the states within 0.1 eV of the edge, that vertical distance falls to about 1.96 eV.", "The gap of these bands, 0.81 eV, is well under HSE06's, 2.26, but HSE06 can overstate the gaps of such compounds, so either may be the nearer.", "The magnetic cell is twice as large as the crystal's primitive cell. That folds the bands, so the next band can be the same one, brought from another wavevector.", "The remaining notes are on the crystal's structure and ground state.", "The magnetic order is undecided, since the lowest states are too close to rank with confidence.", "A distortion to a lower symmetry strains the crystal by up to 2.5% and shifts atoms by up to 0.10 Å, which is averaged out in the structure that is given."], "on_the_method": {"known_error": "We have no test on magnets or on bands as narrow as its electrons' and holes', whose masses depend strongly on the functional and the U, and whose real carriers often hop as small polarons."}}, "run_times": {"this_property": ["r²SCAN+U single point with band energies, 4 runs (24 atoms, 120 k-points, spin-polarised): from 52 s (bands at 320 k-points) to 3.7 min (bands at 304 k-points) on 16 vCPUs, summing to 8.9 min.", "BoltzTraP2, band interpolation and Boltzmann transport (24 atoms, 18 bands, 346 irreducible k-points): 8 s on 4 vCPUs (AMD EPYC).", "Together these used 2.4 vCPU-hours."]}}